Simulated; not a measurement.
{"formula": "Dy6Mn23", "space_group": "Fm-3m", "property": "vacancy", "of": {"defect": "Mn vacancy", "site": ["Mn", "32f", 0.1198, 0.1198, 0.1198], "charge": 0}, "method": {"name": "r²SCAN supercell, relaxed in a fixed cell", "program": "our DFT code", "known_error": "In 25 pure metals the vacancy's energy was 0.3 eV from the measured one on average and up to 1.1 eV off; no alloy or metallic compound was checked, and of magnetic compounds only two oxides, whose O vacancies were 0.3 and 0.9 eV too high."}, "notes": ["It is in a ferrimagnetic supercell of 58 atoms that repeats every 9.0 Å.", "The 4f electrons of Dy are held in the core, so their moments are left out, and their number can't change beside a vacancy.", "In the compound the chemical potential of Mn is at most its element's, and wherever it is lower, the vacancy costs less by as much.", "An element's sites are numbered in the order in which the structure lists them.", "The remaining notes are on the crystal's structure and ground state.", "Dy is calculated as trivalent, with its 4f electrons held in the core, so their moment and levels are left out. Its PAW file is pslibrary's, regenerated with an added f projector that was set by agreement with VASP.", "r²SCAN can give a metal moments that are too large, or that the real one lacks, and can choose the wrong order.", "r²SCAN's large moments on Mn made several metals' volumes over 5% too large in our tests."], "values": {"formation_energy_with_its_atom_put_in_its_element_eV": 1.79, "the_same_with_no_atom_moved_eV": 2.04, "element_as": "antiferromagnetic δ-Mn (space group Im-3m, lower in r²SCAN than its usual form)", "change_of_net_moment_without_4f_moments_muB": -5.2}, "structure": {"cell": {"a": 12.717}, "sites": [["Dy", "24e", 0.2958, 0, 0], ["Mn", "4a", 0, 0, 0], ["Mn", "24d", 0, 0.25, 0.25], ["Mn", "32f", 0.1198, 0.1198, 0.1198], ["Mn", "32f", 0.3223, 0.3223, 0.3223]], "relaxed_in": "r²SCAN", "starting_structure": "a calculated one from the Materials Project"}, "ground_state": {"method": "r²SCAN", "program": "our DFT code", "energy_above_hull_meV_per_atom": 0, "magnetic_order_without_4f_moments": "ferrimagnetic"}, "notes_on_the_results": {"notes": ["Of the sites that DFT relaxed, the cheapest is Mn3.", "Relaxing moves the nearest atoms: 10 Mn by 0.07 Å outwards on average; 3 Dy by 0.19 Å inwards on average.", "A learned potential (PET-OMat) gave DFT its first guesses, and found no other low minimum by pushing the atoms around this vacancy. Also relaxed: Mn4, 0.23 eV higher (its largest move is Mn's 0.12 Å); Mn1, 0.65 eV higher (its largest move is Mn's 0.12 Å); Mn2, 0.80 eV higher (its largest move is Mn's 0.17 Å). That comparison is only on the relaxation's coarser k-points."]}, "run_times": {"this_property": ["The learned potential PET-OMat, relaxations of a supercell with a vacancy (57 atoms, 4 defect positions): 2.1 min on 16 vCPUs (AMD EPYC).", "Our DFT code, r²SCAN relaxation in a fixed cell, 5 runs (25 k-points, spin-polarised): from 2.5 min (57 atoms, 10 steps) to 7.0 min (57 atoms, 6 steps) on 16 vCPUs, summing to 23 min.", "Our DFT code, r²SCAN single point, 6 runs (spin-polarised): from 63 s (57 atoms, 25 k-points) to 28 min (57 atoms, 200 k-points) on 16 vCPUs (AMD EPYC), summing to 42 min.", "Our DFT code, r²SCAN single point (29 atoms, 50 k-points, spin-polarised): 79 s on 4 vCPUs (AMD EPYC).", "Together these used 18 vCPU-hours.", "Its runs, timed or not, include those on the perfect crystal, but not any shared ones behind its element's energy."]}}